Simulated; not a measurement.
{"property": "core-level binding energies and their shifts (XPS)", "molecule": "SiH(NMe2)3", "molecule_name": "tris(dimethylamino)silane", "structure_from": "One conformer of a single free molecule, which r²SCAN+rVV10 in our DFT code relaxed from the learned potential OrbMol's. Some such vapours are largely dimers, and some of these compounds may never have been made.", "series": ["Core levels of the dimethylaminosilanes, as free molecules, changing the number of amino groups"], "definition": "A binding energy is the energy that takes one electron out of that atom's core shell, with the other electrons relaxed and the nuclei held, as in the main line of an X-ray photoelectron spectrum (XPS). It counts from the vacuum level. A shift is this line less the other, so that a positive one is a higher binding energy. Its initial-state part is the change in the depth of the shell's Kohn–Sham level without a hole, and its final-state part is the rest, which is negative where the hole is better screened. Satellites, multiplets and vibrations are left out.", "method": "Plane-wave PAW DFT in VASP 6.6.1, in r²SCAN, HSE06, RPBE and PBEsol, all on that one structure, with a cutoff of 450 eV, real-space projectors, Gaussian smearing of 0.05 eV and a cube 17 Å wide, with the Coulomb kernel cut off. The PAW files are Si_GW, H, C and N_GW. Each energy is the difference of two self-consistent total energies, with and without the hole (ΔSCF). The hole is spherical and has no spin, and the rest of the core is frozen. The runs have no spin. The electron leaves the molecule. With a hole the bands' fillings are held, with few or no empty bands, so VASP's warnings of too few bands and of their order are expected. The energy is minimised until a step gains under 3 meV, or for at most 40 steps (twice, if those still gain over 30), in PBEsol from the ground state's orbitals, and then in each other functional from the last one's. That aims at the state which grows out of the ground state, though where the hole pulls an empty level down, electrons can drift into it. Charges are Bader's, from critic2, and count the hole's own. They're only a rough guide to a shift, since a hole makes its atom's basin swell, and the border between two atoms of one element moves easily.", "scale": "The calculation gives only differences, so each functional is made to match one measured line of each element, which no shift depends on: Si 2p3/2 at 107.1 eV in SiH4 gas (our estimate from the 107.3 eV that Ozaki et al., 2016 give for Si 2p, which we take for the doublet's centre); C 1s at 290.84 eV in CH4 gas (as given by Wang and Chong, 2025); N 1s at 405.52 eV in NH3 gas (as given by Jana and Herbert, 2023).", "known_errors": "Our lab check was on free molecules. r²SCAN missed 90 measured shifts between two gases or two atoms of one by 0.14 eV on average, or 7% of their mean size (HSE06 by 0.16 eV, RPBE by 0.21 eV and PBEsol by 0.17 eV), and by 0.8 at most, and had the right sign in 86 of the 86 of 0.2 eV or more. That met our own marks. On the molecules by which we chose the PAW files, r²SCAN's shifts differed on average from those of all-electron PySCF, whose whole core relaxes, by 0.18 eV for Si (7%; 6 molecules; 0.11 eV in the final-state part alone), 0.05 eV for C (1%; 10 molecules; 0.03 eV in the final-state part alone) and 0.04 eV for N (1%; 8 molecules; 0.02 eV in the final-state part alone). A line also depends on its structure: bonds 0.02 Å shorter moved one molecule's Hf 4f by 0.22 eV.", "lines": [{"line": "Si 2p3/2", "atom": "Si1", "which_is": "Si bonded to H and 3 N", "atoms_like_it_with_itself": 1, "bond_lengths_ang": {"H": [1.49], "N": [1.71, 1.72, 1.72]}, "binding_energy_eV": {"r²SCAN": 106.16, "HSE06": 106.21, "RPBE": 106.06, "PBEsol": 106.08}, "shifts": [{"from": "free SiH4's Si bonded to 4 H", "eV": {"r²SCAN": -0.94, "HSE06": -0.89, "RPBE": -1.04, "PBEsol": -1.01}, "initial-state_part_in_r²SCAN_eV": -0.31, "final-state_part_in_r²SCAN_eV": -0.63}], "in_r²SCAN": {"bader_charge_without_and_with_the_hole_e": [2.98, 2.78]}}, {"line": "C 1s", "atom": "C2", "which_is": "C bonded to 3 H and N", "atoms_like_it_with_itself": 6, "bond_lengths_ang": {"H": [1.09, 1.1, 1.1], "N": [1.45]}, "binding_energy_eV": {"r²SCAN": 291.11, "HSE06": 291.12, "RPBE": 291.03, "PBEsol": 291.1}, "shifts": [{"from": "free CH4's C bonded to 4 H", "eV": {"r²SCAN": 0.27, "HSE06": 0.28, "RPBE": 0.19, "PBEsol": 0.26}, "initial-state_part_in_r²SCAN_eV": 1.0, "final-state_part_in_r²SCAN_eV": -0.73}], "in_r²SCAN": {"bader_charge_without_and_with_the_hole_e": [0.52, -0.74], "range_of_the_like_atoms'_initial-state_shifts_from_this_one_eV": [-0.01, 0.08]}}, {"line": "N 1s", "atom": "N3", "which_is": "N bonded to 2 C and Si", "atoms_like_it_with_itself": 3, "bond_lengths_ang": {"C": [1.45, 1.45], "Si": [1.71]}, "binding_energy_eV": {"r²SCAN": 403.75, "HSE06": 403.79, "RPBE": 403.7, "PBEsol": 403.91}, "shifts": [{"from": "free NH3's N bonded to 3 H", "eV": {"r²SCAN": -1.77, "HSE06": -1.73, "RPBE": -1.82, "PBEsol": -1.61}, "initial-state_part_in_r²SCAN_eV": -0.06, "final-state_part_in_r²SCAN_eV": -1.71}], "in_r²SCAN": {"bader_charge_without_and_with_the_hole_e": [-1.55, -1.32]}}], "agreement_of_the_functionals": {"shifts_whose_sign_they_agree_on": 3, "shifts_whose_sign_they_disagree_on": 0, "their_mean_span": "0.15 eV, or 15% of the shifts' mean size"}, "structure": {"about": "In Å. The atoms with lines are numbered.", "atoms": ["Si1 0.00 0.00 0.00", "C2 0.31 0.67 2.68", "N3 1.24 -0.31 -1.14", "H -1.08 -1.00 -0.25", "C 0.90 -0.71 -2.49", "C 2.61 0.10 -1.00", "H 1.03 0.11 -3.21", "H -0.14 -1.04 -2.54", "H 1.53 -1.55 -2.83", "H 2.81 0.42 0.02", "H 2.87 0.93 -1.68", "H 3.30 -0.73 -1.24", "C 1.58 -1.23 1.91", "N 0.75 -0.10 1.54", "H 1.87 -1.80 1.03", "H 1.06 -1.91 2.60", "H 2.50 -0.90 2.42", "H -0.27 0.06 3.39", "H -0.32 1.49 2.36", "H 1.17 1.08 3.23", "C -0.03 2.74 -0.25", "N -0.79 1.51 -0.17", "C -2.20 1.72 0.08", "H 1.02 2.53 -0.48", "H -0.06 3.32 0.68", "H -0.42 3.39 -1.05", "H -2.65 2.34 -0.71", "H -2.72 0.76 0.10", "H -2.38 2.23 1.04"]}, "run_times": ["the ground state of a molecule in VASP, in PBEsol and then RPBE and then r²SCAN and then HSE06 (29 atoms): 317 s on 16 vCPUs (AMD EPYC).", "a core hole of a molecule in VASP, in PBEsol and then RPBE and then r²SCAN and then HSE06, 3 runs (29 atoms): 228 to 315 s each on 16 vCPUs (AMD EPYC)."]}